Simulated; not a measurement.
{"formula": "Pr5Ta2O12", "space_group": "C2/m", "property": "effective masses", "method": {"name": "r²SCAN without spin–orbit coupling or phonons, as the bare bands' conductivity masses, averaged over each edge's carriers at 300 K", "program": "Our DFT code and BoltzTraP2 26.3.1"}, "notes": ["A carrier's mass is the harmonic mean over directions.", "The distance to the next band is the least at one k-point, among the states within 0.1 eV of the edge.", "Spin–orbit coupling on its heavy atoms can change the masses markedly.", "Real 4f levels, which are left out, can lie within the gap, and then take the place of a band edge.", "The moments are held in their order, which a real crystal may have lost at 300 K. Another order, even of nearly the same energy, can halve or double a heavy mass.", "Values are capped at 50 mₑ. A heavier mass is only rough, and the interpolation's noise can make it far too light.", "The remaining notes are on the crystal's structure and ground state.", "Pr is calculated as trivalent, with its 4f electrons held in the core, so their moment and levels are left out. Its PAW file is pslibrary's, regenerated with an added f projector that was set by agreement with VASP.", "Pr's filled 4f level can really lie above the anions' bands, and narrow the gap greatly.", "The ground state's values with spin–orbit coupling are our DFT code's without it, plus the changes that VASP finds in r²SCAN, since our DFT code can't add it with our PAW files that hold 4f electrons in the core.", "r²SCAN can choose the wrong magnetic order, or give one to a crystal that really has none."], "caution": "Some of these results are doubtful; see the notes after them.", "structure": {"cell": {"a": 12.887, "b": 6.08, "c": 7.756, "beta": 107.46}, "sites": [["Pr", "2a", 0, 0, 0], ["Pr", "4i", 0.3056, 0, 0.1401], ["Pr", "4i", 0.3075, 0, 0.6688], ["Ta", "4h", 0, 0.2353, 0.5], ["O", "4i", 0.001, 0, 0.6863], ["O", "4i", 0.4991, 0, 0.6747], ["O", "8j", 0.1553, 0.2504, 0.0776], ["O", "8j", 0.1589, 0.2609, 0.5788]], "relaxed_in": "r²SCAN", "starting_structure": "a calculated one from the Alexandria database"}, "values": {"electron_mass_mₑ": 4.3, "electron_masses_by_direction_mₑ": {"along b": 2.5, "along c": 3.4, "normal to the bc plane": "over 50"}, "electron_density_of_states_mass_mₑ": 8.7, "effective_density_of_conduction_states_at_300_K_per_cm3": 6.4e+20, "distance_to_the_next_conduction_band_of_its_spin_eV": 0.42, "hole_mass_mₑ": 5.9, "hole_masses_by_direction_mₑ": {"along b": 2.2, "at 2° from c": 19, "at 2° from the normal to the bc plane": "over 50"}, "hole_density_of_states_mass_mₑ": 9.2, "effective_density_of_valence_states_at_300_K_per_cm3": 7e+20, "distance_to_the_next_valence_band_of_its_spin_eV": 2.84}, "ground_state": {"method": "r²SCAN", "program": "our DFT code", "energy_above_hull_meV_per_atom": 22, "magnetic_order_without_4f_moments": "antiferromagnetic"}, "notes_on_the_results": {"notes": ["Electrons: 2.49 mₑ along b, 3.44 along c and 120 normal to the bc plane, with a harmonic mean of 4.29. Their density-of-states mass, with all bands and valleys, is 8.69 mₑ. At the edge's own wavevector, the next band of its spin lies 0.61 eV higher. Among the states within 0.1 eV of the edge, that vertical distance falls to about 0.42 eV.", "Holes: 2.21 mₑ along b, 18.6 at 2° from c and 280 at 2° from the normal to the bc plane, with a harmonic mean of 5.88. Their density-of-states mass, with all bands and valleys, is 9.18 mₑ. At the edge's own wavevector, the next band of its spin lies 3.07 eV lower. Among the states within 0.1 eV of the edge, that vertical distance falls to about 2.84 eV.", "The gap of these bands, 0.89 eV, is well under HSE06's, 1.66, so their edges may be other states than the real ones, or have other shapes.", "The magnetic cell is twice as large as the crystal's primitive cell. That folds the bands, so the next band can be the same one, brought from another wavevector.", "The remaining notes are on the crystal's structure and ground state.", "Where a spin is spread over several atoms, as here, the gap in r²SCAN was typically about half of HSE06's in our tests."], "on_the_method": {"known_error": "We have no test on magnets or on bands as narrow as its electrons' and holes', whose masses depend strongly on the functional, and whose real carriers often hop as small polarons."}}, "run_times": {"this_property": ["Our DFT code, r²SCAN single point with band energies, 6 runs (38 atoms, 160 k-points, spin-polarised): from 2.0 min (bands at 1 k-point) to 6.2 min (bands at 320 k-points) on 16 vCPUs (Intel Xeon), summing to 27 min.", "BoltzTraP2, band interpolation and Boltzmann transport (38 atoms, 6 bands, 590 irreducible k-points): 5 s on 4 vCPUs (AMD EPYC).", "Together these used 7.3 vCPU-hours."]}}